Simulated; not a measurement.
{"material": "Tl(0001) on RuB₂(110) (ruthenium diboride structure)", "family": "metal films on borides", "design": {"metal": "Tl(0001)", "substrate": "RuB2(110)"}, "interface": "Tl(0001) on RuB₂(110) (ruthenium diboride structure)", "metal_structure": "hcp", "model": "A clean film on a clean face, at 0 K. It is strained to a common cell with at least six of its atoms to a layer, and never to a smaller one or a multiple of that, even where the two lattices match, so it usually meets the face at many different sites. The work of adhesion is the work to part them, or twice the metal's surface energy if that is less. The contact angle follows from it by the Young–Dupré equation.", "method": "r²SCAN+rVV10 with PAW at 450 eV, in the DFT code. The learned potential PET-MAD searched for the face's reconstruction and the film's placing, and DFT relaxed the lowest that it found, with the ceramic's lower half held and the film's outer layers rigid. There is no dipole correction. Each material's crystal and surface energy, and an insulator's band edges, were calculated once beforehand, and aren't among this design's timed runs.", "check_against_measurements": {"summary": "The work of adhesion was compared with published wetting, mostly read at second hand (Samsonov 1973, Passerone 2006 and 2007, and others). Nearly all is of liquid drops, whose works were divided by 0.78, the median ratio of the liquids' measured tensions to the calculated surface energies. On 18 pairs, changes were 1.21 J/m² off, against 1.36 for predicting none. All 18 were calculated to wet fully, though 13 were measured at over 90°, perhaps on oxidised faces. Each value is then twice the metal's surface energy, whatever the substrate. With one disputed pair, Cu on TiB₂, the method is no better than predicting no change. The height is unchecked. Those pairs are all on TiB₂, ZrB₂ and HfB₂, so the other borides are unchecked, as are films of Sb, Bi and compounds.", "properties": {"work of adhesion": {"bar": "missed, with an error in a change of 1.21 J/m² where at most 0.45 was allowed, and 55% of signs right where 80% were needed", "least_change_taken_as_resolved": "1.3 J/m²"}}}, "work_of_adhesion_J_per_m2": 0.94, "work_to_part_J_per_m2": 1.5, "work_to_part_before_sides_relax_J_per_m2": 1.61, "work_to_part_by_PET_MAD_J_per_m2": 1.25, "given_back_as_sides_relax_J_per_m2": {"film": 0.09, "ceramic": 0.03}, "contact_angle_degrees": 0, "metal_surface_energy_J_per_m2": 0.47, "ceramic_surface_energy_mean_of_both_faces_J_per_m2": 2.53, "first_layer_above_highest_ceramic_atom_angstrom": 2.37, "first_layer_to_nearest_ceramic_atom": {"Tl–B": {"least_angstrom": 2.51, "mean_angstrom": 2.76, "film_atoms": 12, "film_atoms_near_the_least": 8, "near_means_within_angstrom": 0.35}, "Tl–Ru": {"least_angstrom": 2.9, "mean_angstrom": 3.1, "film_atoms": 12, "film_atoms_near_the_least": 10, "near_means_within_angstrom": 0.35}}, "in_the_top_angstrom_of_a_cell_of_the_bare_face": "4 B and 2 Ru", "area_angstrom2": 131.9, "film_principal_strains": [0.0408, 0.0015], "angle_as_laid_between_film_shortest_in_plane_bond_and_face_shortest_repeat_degrees": 31.0, "k_mesh": [3, 2, 1], "crystals": ["RuB₂ is indexed in Pmmn, with a = 2.862 Å, b = 4.634 Å, c = 4.035 Å, as DFT relaxed it. It started from the Crystallography Open Database's entry 1510818, which PET-MAD relaxed first."], "structure_relaxed_by_PET_MAD": {"cell_angstrom": [[-10.894, 0.0, 0.0], [0.0, -12.104, 0.0], [0.0, 0.0, 29.913]], "elements": ["B", "B", "B", "B", "B", "B", "B", "B", "B", "B", "B", "B", "Ru", "Ru", "Ru", "Ru", "Ru", "Ru", "Ru", "Ru", "Ru", "Ru", "Ru", "Ru", "B", "B", "B", "B", "B", "B", "B", "B", "B", "B", "B", "B", "B", "B", "B", "B", "B", "B", "B", "B", "B", "B", "B", "B", "Ru", "Ru", "Ru", "Ru", "Ru", "Ru", "Ru", "Ru", "Ru", "Ru", "Ru", "Ru", "B", "B", "B", "B", "B", "B", "B", "B", "B", "B", "B", "B", "B", "B", "B", "B", "B", "B", "B", "B", "B", "B", "B", "B", "Ru", "Ru", "Ru", "Ru", "Ru", "Ru", "Ru", "Ru", "Ru", "Ru", "Ru", "Ru", "B", "B", "B", "B", "B", "B", "B", "B", "B", "B", "B", "B", "B", "B", "B", "B", "B", "B", "B", "B", "B", "B", "B", "B", "Ru", "Ru", "Ru", "Ru", "Ru", "Ru", "Ru", "Ru", "Ru", "Ru", "Ru", "Ru", "B", "B", "B", "B", "B", "B", "B", "B", "B", "B", "B", "B", "Tl", "Tl", "Tl", "Tl", "Tl", "Tl", "Tl", "Tl", "Tl", "Tl", "Tl", "Tl", "Tl", "Tl", "Tl", "Tl", "Tl", "Tl", "Tl", "Tl", "Tl", "Tl", "Tl", "Tl", "Tl", "Tl", "Tl", "Tl", "Tl", "Tl", "Tl", "Tl", "Tl", "Tl", "Tl", "Tl", "Tl", "Tl", "Tl", "Tl", "Tl", "Tl", "Tl", "Tl", "Tl", "Tl", "Tl", "Tl"], "positions_angstrom": [[-1.672, -6.628, 5.5], [-7.119, -6.628, 5.5], [-1.672, -2.593, 5.5], [-7.119, -2.593, 5.5], [-1.672, -10.663, 5.5], [-7.119, -10.663, 5.5], [-4.396, -5.475, 5.5], [-9.843, -5.475, 5.5], [-4.396, -1.441, 5.5], [-9.843, -1.441, 5.5], [-4.396, -9.51, 5.5], [-9.843, -9.51, 5.5], [-2.494, -4.648, 5.904], [-7.941, -4.648, 5.904], [-2.494, -0.614, 5.904], [-7.941, -0.614, 5.904], [-2.494, -8.683, 5.904], [-7.941, -8.683, 5.904], [-5.218, -7.455, 5.906], [-10.665, -7.455, 5.906], [-5.218, -3.42, 5.906], [-10.665, -3.42, 5.906], [-5.218, -11.49, 5.906], [-10.665, -11.49, 5.906], [-0.543, -5.476, 6.182], [-5.989, -5.476, 6.182], [-0.543, -1.441, 6.182], [-5.989, -1.441, 6.182], [-0.543, -9.51, 6.182], [-5.989, -9.51, 6.182], [-3.267, -6.627, 6.18], [-8.714, -6.627, 6.18], [-3.267, -2.593, 6.18], [-8.714, -2.593, 6.18], [-3.267, -10.662, 6.18], [-8.714, -10.662, 6.18], [-0.165, -6.604, 7.791], [-5.612, -6.604, 7.791], [-0.165, -2.57, 7.791], [-5.612, -2.57, 7.791], [-0.165, -10.639, 7.791], [-5.612, -10.639, 7.791], [-2.888, -5.5, 7.791], [-8.335, -5.5, 7.791], [-2.888, -1.465, 7.791], [-8.335, -1.465, 7.791], [-2.888, -9.535, 7.791], [-8.335, -9.535, 7.791], [-0.932, -4.644, 8.297], [-6.379, -4.644, 8.297], [-0.932, -0.609, 8.297], [-6.379, -0.609, 8.297], [-0.932, -8.679, 8.297], [-6.379, -8.679, 8.297], [-3.655, -7.46, 8.296], [-9.101, -7.46, 8.296], [-3.655, -3.425, 8.296], [-9.101, -3.425, 8.296], [-3.655, -11.495, 8.296], [-9.101, -11.495, 8.296], [-4.43, -5.498, 8.753], [-9.877, -5.498, 8.753], [-4.43, -1.463, 8.753], [-9.877, -1.463, 8.753], [-4.43, -9.532, 8.753], [-9.877, -9.532, 8.753], [-1.707, -6.607, 8.753], [-7.154, -6.607, 8.753], [-1.707, -2.572, 8.753], [-7.154, -2.572, 8.753], [-1.707, -10.642, 8.753], [-7.154, -10.642, 8.753], [-4.096, -6.607, 10.229], [-9.544, -6.607, 10.232], [-4.1, -2.572, 10.233], [-9.544, -2.571, 10.234], [-4.096, -10.642, 10.234], [-9.546, -10.642, 10.23], [-1.371, -5.498, 10.231], [-6.822, -5.496, 10.23], [-1.375, -1.462, 10.232], [-6.82, -1.464, 10.234], [-1.373, -9.53, 10.233], [-6.818, -9.534, 10.229], [-4.871, -4.65, 10.686], [-10.316, -4.65, 10.69], [-4.871, -0.616, 10.692], [-10.318, -0.613, 10.69], [-4.868, -8.685, 10.688], [-10.317, -8.684, 10.69], [-2.149, -7.456, 10.687], [-7.598, -7.456, 10.688], [-2.15, -3.422, 10.692], [-7.597, -3.42, 10.692], [-2.148, -11.488, 10.69], [-7.596, -11.492, 10.687], [-2.923, -5.503, 11.189], [-8.371, -5.498, 11.195], [-2.925, -1.461, 11.194], [-8.37, -1.464, 11.2], [-2.923, -9.532, 11.198], [-8.37, -9.536, 11.183], [-0.202, -6.607, 11.194], [-5.646, -6.606, 11.184], [-0.199, -2.572, 11.196], [-5.65, -2.575, 11.201], [-0.2, -10.638, 11.195], [-5.646, -10.642, 11.196], [-2.565, -6.628, 12.764], [-8.01, -6.629, 12.77], [-2.567, -2.59, 12.751], [-8.014, -2.592, 12.769], [-2.566, -10.661, 12.773], [-8.017, -10.658, 12.74], [-5.286, -5.486, 12.751], [-10.735, -5.485, 12.749], [-5.291, -1.449, 12.753], [-10.736, -1.445, 12.754], [-5.286, -9.522, 12.756], [-10.736, -9.51, 12.766], [-3.345, -4.649, 13.135], [-8.793, -4.66, 13.146], [-3.349, -0.63, 13.155], [-8.799, -0.609, 13.159], [-3.351, -8.69, 13.158], [-8.785, -8.688, 13.135], [-0.62, -7.45, 13.153], [-6.071, -7.459, 13.124], [-0.633, -3.414, 13.152], [-6.065, -3.423, 13.161], [-0.623, -11.485, 13.143], [-6.08, -11.49, 13.146], [-1.444, -5.463, 13.462], [-6.875, -5.478, 13.461], [-1.431, -1.418, 13.46], [-6.894, -1.43, 13.467], [-1.438, -9.504, 13.472], [-6.882, -9.493, 13.456], [-4.16, -6.647, 13.46], [-9.603, -6.638, 13.471], [-4.16, -2.612, 13.464], [-9.611, -2.615, 13.456], [-4.164, -10.678, 13.463], [-9.609, -10.669, 13.464], [-13.057, -14.201, 15.908], [-14.946, -17.052, 15.925], [-13.035, -7.974, 15.89], [-14.865, -10.973, 16.006], [-16.57, -13.945, 15.896], [-18.506, -17.027, 15.991], [-16.646, -7.973, 15.932], [-18.508, -11.048, 15.82], [-9.417, -14.076, 15.956], [-11.085, -17.174, 15.867], [-9.508, -8.159, 15.931], [-11.263, -11.158, 16.014], [-11.199, -14.231, 18.89], [-13.03, -17.254, 18.886], [-11.216, -8.196, 18.842], [-13.015, -11.193, 18.9], [-14.838, -14.199, 18.887], [-16.643, -17.231, 18.83], [-14.854, -8.16, 18.861], [-16.668, -11.166, 18.93], [-18.474, -14.23, 18.868], [-9.405, -17.277, 18.916], [-18.474, -8.146, 18.873], [-9.374, -11.201, 18.849], [-13.032, -15.068, 21.654], [-14.847, -18.094, 21.654], [-13.032, -9.016, 21.654], [-14.847, -12.042, 21.654], [-16.663, -15.068, 21.654], [-18.479, -18.094, 21.654], [-16.663, -9.016, 21.654], [-18.479, -12.042, 21.654], [-9.4, -15.068, 21.654], [-11.216, -18.094, 21.654], [-9.4, -9.016, 21.654], [-11.216, -12.042, 21.654], [-11.216, -14.06, 24.413], [-13.032, -17.086, 24.413], [-11.216, -8.007, 24.413], [-13.032, -11.033, 24.413], [-14.847, -14.06, 24.413], [-16.663, -17.086, 24.413], [-14.847, -8.007, 24.413], [-16.663, -11.033, 24.413], [-18.479, -14.06, 24.413], [-9.4, -17.086, 24.413], [-18.479, -8.007, 24.413], [-9.4, -11.033, 24.413]]}, "structure_relaxed_by_DFT": {"cell_angstrom": [[-10.894, 0.0, 0.0], [0.0, -12.104, 0.0], [0.0, 0.0, 29.913]], "elements": ["B", "B", "B", "B", "B", "B", "B", "B", "B", "B", "B", "B", "Ru", "Ru", "Ru", "Ru", "Ru", "Ru", "Ru", "Ru", "Ru", "Ru", "Ru", "Ru", "B", "B", "B", "B", "B", "B", "B", "B", "B", "B", "B", "B", "B", "B", "B", "B", "B", "B", "B", "B", "B", "B", "B", "B", "Ru", "Ru", "Ru", "Ru", "Ru", "Ru", "Ru", "Ru", "Ru", "Ru", "Ru", "Ru", "B", "B", "B", "B", "B", "B", "B", "B", "B", "B", "B", "B", "B", "B", "B", "B", "B", "B", "B", "B", "B", "B", "B", "B", "Ru", "Ru", "Ru", "Ru", "Ru", "Ru", "Ru", "Ru", "Ru", "Ru", "Ru", "Ru", "B", "B", "B", "B", "B", "B", "B", "B", "B", "B", "B", "B", "B", "B", "B", "B", "B", "B", "B", "B", "B", "B", "B", "B", "Ru", "Ru", "Ru", "Ru", "Ru", "Ru", "Ru", "Ru", "Ru", "Ru", "Ru", "Ru", "B", "B", "B", "B", "B", "B", "B", "B", "B", "B", "B", "B", "Tl", "Tl", "Tl", "Tl", "Tl", "Tl", "Tl", "Tl", "Tl", "Tl", "Tl", "Tl", "Tl", "Tl", "Tl", "Tl", "Tl", "Tl", "Tl", "Tl", "Tl", "Tl", "Tl", "Tl", "Tl", "Tl", "Tl", "Tl", "Tl", "Tl", "Tl", "Tl", "Tl", "Tl", "Tl", "Tl", "Tl", "Tl", "Tl", "Tl", "Tl", "Tl", "Tl", "Tl", "Tl", "Tl", "Tl", "Tl"], "positions_angstrom": [[-1.672, -6.628, 5.5], [-7.119, -6.628, 5.5], [-1.672, -2.593, 5.5], [-7.119, -2.593, 5.5], [-1.672, -10.663, 5.5], [-7.119, -10.663, 5.5], [-4.396, -5.475, 5.5], [-9.843, -5.475, 5.5], [-4.396, -1.441, 5.5], [-9.843, -1.441, 5.5], [-4.396, -9.51, 5.5], [-9.843, -9.51, 5.5], [-2.494, -4.648, 5.904], [-7.941, -4.648, 5.904], [-2.494, -0.614, 5.904], [-7.941, -0.614, 5.904], [-2.494, -8.683, 5.904], [-7.941, -8.683, 5.904], [-5.218, -7.455, 5.906], [-10.665, -7.455, 5.906], [-5.218, -3.42, 5.906], [-10.665, -3.42, 5.906], [-5.218, -11.49, 5.906], [-10.665, -11.49, 5.906], [-0.543, -5.476, 6.182], [-5.989, -5.476, 6.182], [-0.543, -1.441, 6.182], [-5.989, -1.441, 6.182], [-0.543, -9.51, 6.182], [-5.989, -9.51, 6.182], [-3.267, -6.627, 6.18], [-8.714, -6.627, 6.18], [-3.267, -2.593, 6.18], [-8.714, -2.593, 6.18], [-3.267, -10.662, 6.18], [-8.714, -10.662, 6.18], [-0.165, -6.604, 7.791], [-5.612, -6.604, 7.791], [-0.165, -2.57, 7.791], [-5.612, -2.57, 7.791], [-0.165, -10.639, 7.791], [-5.612, -10.639, 7.791], [-2.888, -5.5, 7.791], [-8.335, -5.5, 7.791], [-2.888, -1.465, 7.791], [-8.335, -1.465, 7.791], [-2.888, -9.535, 7.791], [-8.335, -9.535, 7.791], [-0.932, -4.644, 8.297], [-6.379, -4.644, 8.297], [-0.932, -0.609, 8.297], [-6.379, -0.609, 8.297], [-0.932, -8.679, 8.297], [-6.379, -8.679, 8.297], [-3.655, -7.46, 8.296], [-9.101, -7.46, 8.296], [-3.655, -3.425, 8.296], [-9.101, -3.425, 8.296], [-3.655, -11.495, 8.296], [-9.101, -11.495, 8.296], [-4.43, -5.498, 8.753], [-9.877, -5.498, 8.753], [-4.43, -1.463, 8.753], [-9.877, -1.463, 8.753], [-4.43, -9.532, 8.753], [-9.877, -9.532, 8.753], [-1.707, -6.607, 8.753], [-7.154, -6.607, 8.753], [-1.707, -2.572, 8.753], [-7.154, -2.572, 8.753], [-1.707, -10.642, 8.753], [-7.154, -10.642, 8.753], [-4.088, -6.6, 10.23], [-9.536, -6.599, 10.23], [-4.09, -2.564, 10.232], [-9.534, -2.565, 10.234], [-4.089, -10.635, 10.233], [-9.538, -10.636, 10.229], [-1.368, -5.506, 10.231], [-6.814, -5.505, 10.232], [-1.366, -1.47, 10.233], [-6.814, -1.473, 10.235], [-1.365, -9.542, 10.232], [-6.811, -9.541, 10.23], [-4.87, -4.641, 10.694], [-10.317, -4.639, 10.692], [-4.869, -0.605, 10.7], [-10.313, -0.608, 10.698], [-4.868, -8.677, 10.696], [-10.317, -8.676, 10.696], [-2.147, -7.466, 10.696], [-7.593, -7.464, 10.693], [-2.144, -3.43, 10.696], [-7.592, -3.429, 10.704], [-2.145, -11.5, 10.695], [-7.592, -11.502, 10.692], [-2.912, -5.507, 11.193], [-8.359, -5.506, 11.196], [-2.912, -1.468, 11.196], [-8.359, -1.47, 11.205], [-2.91, -9.541, 11.193], [-8.359, -9.54, 11.18], [-0.19, -6.602, 11.186], [-5.634, -6.599, 11.185], [-0.188, -2.566, 11.197], [-5.635, -2.568, 11.201], [-0.188, -10.637, 11.193], [-5.636, -10.635, 11.195], [-2.55, -6.62, 12.772], [-7.995, -6.624, 12.768], [-2.554, -2.591, 12.746], [-7.998, -2.585, 12.783], [-2.546, -10.658, 12.768], [-7.998, -10.655, 12.733], [-5.277, -5.488, 12.76], [-10.72, -5.489, 12.736], [-5.269, -1.447, 12.759], [-10.724, -1.46, 12.768], [-5.275, -9.528, 12.77], [-10.719, -9.517, 12.77], [-3.325, -4.643, 13.094], [-8.769, -4.659, 13.098], [-3.308, -0.622, 13.111], [-8.776, -0.606, 13.113], [-3.324, -8.696, 13.103], [-8.757, -8.688, 13.094], [-0.588, -7.453, 13.101], [-6.042, -7.46, 13.086], [-0.609, -3.428, 13.103], [-6.028, -3.424, 13.116], [-0.586, -11.496, 13.099], [-6.052, -11.497, 13.098], [-1.408, -5.484, 13.519], [-6.849, -5.495, 13.532], [-1.406, -1.447, 13.526], [-6.856, -1.445, 13.53], [-1.402, -9.523, 13.528], [-6.855, -9.513, 13.516], [-4.132, -6.634, 13.509], [-9.576, -6.622, 13.523], [-4.127, -2.589, 13.533], [-9.582, -2.603, 13.532], [-4.128, -10.66, 13.519], [-9.574, -10.658, 13.514], [-13.063, -14.256, 15.9], [-14.846, -17.162, 15.928], [-12.999, -8.001, 15.799], [-14.907, -11.092, 15.991], [-16.613, -14.114, 15.902], [-18.445, -17.075, 15.968], [-16.638, -8.047, 15.908], [-18.491, -11.145, 15.757], [-9.388, -14.026, 15.98], [-10.975, -17.122, 15.788], [-9.505, -8.178, 15.89], [-11.305, -11.188, 15.991], [-11.216, -14.126, 18.796], [-12.96, -17.18, 18.777], [-11.225, -8.16, 18.763], [-13.05, -11.156, 18.796], [-14.834, -14.136, 18.78], [-16.603, -17.176, 18.762], [-14.84, -8.097, 18.756], [-16.709, -11.104, 18.83], [-18.472, -14.186, 18.772], [-9.408, -17.167, 18.821], [-18.472, -8.061, 18.763], [-9.363, -11.133, 18.733], [-13.029, -15.028, 21.498], [-14.844, -18.054, 21.498], [-13.029, -8.976, 21.498], [-14.844, -12.002, 21.498], [-16.66, -15.028, 21.498], [-18.476, -18.054, 21.498], [-16.66, -8.976, 21.498], [-18.476, -12.002, 21.498], [-9.398, -15.028, 21.498], [-11.213, -18.054, 21.498], [-9.398, -8.976, 21.498], [-11.213, -12.002, 21.498], [-11.213, -14.02, 24.256], [-13.029, -17.046, 24.256], [-11.213, -7.967, 24.256], [-13.029, -10.994, 24.256], [-14.844, -14.02, 24.256], [-16.66, -17.046, 24.256], [-14.844, -7.967, 24.256], [-16.66, -10.994, 24.256], [-18.476, -14.02, 24.256], [-9.398, -17.046, 24.256], [-18.476, -7.967, 24.256], [-9.398, -10.994, 24.256]]}, "work_of_adhesion_is_capped": "The calculated work to part is larger than the metal's own work of cohesion, so the work of adhesion is the latter. The work to part is the interface's, and a margin of under about 0.1 J/m² doesn't settle which would break first.", "run_times": ["search of a film's placings with PET-MAD (192 atoms): 136 s on 16 vCPUs (AMD EPYC).", "r²SCAN+rVV10 relaxation of a slab, 5 runs (48 to 192 atoms): 110 to 777 s each on 16 vCPUs (Intel Xeon)."]}